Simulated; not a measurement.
{"formula": "YRh2PdB", "space_group": "P4/mmm", "property": "Bader charges", "method": {"name": "r²SCAN, with Bader's analysis of the density", "program": "our DFT code", "known_error": "In our tests on over 100 crystals, our DFT code's and VASP's mean charges of an element differed by 0.01 e in the median, and by about 0.3 e at most, in perchlorates, where our DFT code's match a calculation with all the electrons."}, "notes": ["A Bader charge is not an oxidation state: in a salt it's usually smaller, and in an alloy it also counts how the atoms share the space.", "Our own script averages the atoms' charges, and gives any maximum of the density on a bond between two like atoms of a non-metal or metalloid to those atoms.", "Electrons between the atoms, as in an electride, count as an atom's unless the density has a maximum there."], "structure": {"cell": {"a": 4.192, "c": 4.218}, "sites": [["Y", "1a", 0, 0, 0], ["Rh", "2e", 0, 0.5, 0.5], ["Pd", "1c", 0.5, 0.5, 0], ["B", "1d", 0.5, 0.5, 0.5]], "relaxed_in": "r²SCAN", "starting_structure": "a calculated one from the Open Quantum Materials Database"}, "values": {"mean_charges_e": {"Y": 1.78, "Rh": -0.62, "Pd": -0.52, "B": -0.03}, "mean_basin_volumes_Å3": {"Y": 13.6, "Rh": 18.1, "Pd": 17.6, "B": 6.7}}, "ground_state": {"method": "r²SCAN", "program": "our DFT code", "energy_above_hull_meV_per_atom": 0, "magnetic_order": "none"}, "run_times": {"this_property": ["Our DFT code, r²SCAN single point with Bader charges (5 atoms, 1,152 k-points): 11 s on 4 vCPUs (AMD EPYC)."]}}